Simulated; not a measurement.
{"material": "amorphous Al₅₇Si₃₁Mg₁₂ oxide", "family": "silicate glasses and oxynitrides", "design": {"base": "Al", "second": "Si", "second_percent": 31, "third": "Mg", "third_percent": 12, "fourth": null, "fourth_percent": 0, "nitrogen": 0}, "nominal_atomic_percent": {"Al": 21.97, "Mg": 4.62, "O": 61.46, "Si": 11.95}, "method": "One cell of this glass, which learned potentials quenched from the melt and DFT then relaxed. One cell's values scatter about the glass's. Springs kept the hot anions from pairing. So fast a quench leaves more disorder than a real glass has, and the composition may really crystallise or unmix. VASP then calculated the cells in r²SCAN+rVV10 at one k-point, without spin. A cell counts as relaxed if no force is over 0.15 eV/Å. A learned potential proposes how the ions follow a strain or a field, and directions in which it slides are pinned. That can leave one cell's modulus a fifth too high. The moduli are Voigt's averages, an upper bound. Neighbours are counted within 1.32 times the cation's usual distance to its three nearest anions, and their means are over the cations. The mean bond length averages each kind of bond's median. The formation energy is from the elements' crystals and molecules, whose runs had their own cutoff and k-meshes, with no correction. The electrons' responses are plain r²SCAN's. The spectrum is of independent electrons on a finer mesh, with the empty bands raised by HSE06's shift. Tauc's line is fitted where α is 30,000 to 200,000 per cm, and no gap is given where it ends well below the cells' lowest transitions. The index is at 633 nm, from ε∞ in a finite field, with that spectrum's dispersion.", "check_against_measurements": {"summary": "Against measurements on dense films and bulk glasses of oxides and oxynitrides, this method's mean error, and its root-mean-square error in a change, were: density 1% low and 5% (45 cases); Young's modulus 18% low and 21% (29 cases); index 1% high and 3% (34 cases); dielectric constant κ 3% low and 37% (76 cases); Tauc gap 13% low and 23% (31 cases, and 1 with no value). Over amorphous materials of all sorts, they were 1% high and 2% for 50 bond lengths, and 1% high and 13% for 53 coordination numbers. No formation energy or thermal conductivity was compared.", "properties": {"density": {"bar": "met", "least_change_taken_as_resolved": "12%"}, "Young's modulus": {"bar": "missed, with an error in a change of 21% (23% among films), against a bar of 11% and 64% for predicting no change", "least_change_taken_as_resolved": "26%"}, "refractive index": {"bar": "missed, with an error in a change of 4.1% among films, against a bar of 3.5% and 19% for predicting no change", "least_change_taken_as_resolved": "7%"}, "dielectric constant κ": {"bar": "missed, with an error in a change of 37% (45% among films), against a bar of 15% and 90% for predicting no change", "least_change_taken_as_resolved": "57%"}, "Tauc gap": {"bar": "missed, with an error in a change of 23%, against a bar of 9% and 39% for predicting no change", "least_change_taken_as_resolved": "26%"}, "mean bond length": {"bar": "missed, with an error in a change of 2.7% among films, against a bar of 2% and 22% for predicting no change", "least_change_taken_as_resolved": "4%"}, "mean coordination number": {"bar": "missed, with an error in a change of 13% (15% among films), against a bar of 10% and 69% for predicting no change", "least_change_taken_as_resolved": "17%"}}}, "atoms_in_the_cell": {"Al": 22, "Mg": 5, "O": 62, "Si": 12}, "density_g_per_cm3": 2.819, "youngs_modulus_gpa": 106.754, "mean_coordination": 4.359, "mean_bond_length_angstrom": 1.782, "formation_energy_ev_per_atom": -3.116, "static_dielectric_constant": 7.082, "refractive_index": 1.6, "tauc_gap_ev": 5.99, "bulk_modulus_gpa": 75.09, "shear_modulus_gpa": 42.26, "electronic_dielectric_constant": 2.526, "hse06_gap_between_levels_at_gamma_ev": 5.925, "failures": [], "structure_from_the_learned_potential": {"cubic_cell_side_angstrom": 10.643, "positions_angstrom": {"Al": [[8.557, 1.436, 6.234], [1.642, 5.039, 3.328], [6.677, 1.194, 3.956], [9.861, 0.86, 3.479], [10.282, 4.216, 7.021], [5.881, 7.673, 7.007], [3.925, 8.786, 2.557], [4.703, 0.306, 0.07], [3.751, 9.223, 7.911], [7.997, 2.952, 2.013], [8.197, 9.251, 4.919], [3.076, 6.541, 5.794], [7.407, 5.133, 10.595], [8.778, 9.193, 1.837], [5.34, 9.102, 5.125], [8.429, 6.785, 6.354], [9.03, 3.125, 8.941], [7.925, 0.536, 10.23], [10.332, 1.085, 0.791], [4.587, 5.577, 3.113], [2.734, 5.084, 0.594], [9.972, 5.877, 9.107]], "Mg": [[3.09, 8.494, 10.613], [10.055, 6.023, 1.762], [5.977, 0.269, 8.243], [2.155, 9.658, 5.065], [5.211, 3.005, 1.273]], "O": [[5.875, 3.868, 6.705], [2.364, 8.261, 1.957], [9.276, 2.701, 7.21], [7.873, 10.341, 8.701], [8.42, 8.025, 7.723], [8.363, 1.607, 4.514], [8.236, 5.479, 5.165], [7.708, 6.809, 2.854], [4.049, 4.643, 1.73], [9.081, 10.375, 0.593], [7.025, 8.041, 5.577], [5.102, 5.066, 8.946], [1.159, 9.32, 0.155], [1.089, 1.818, 0.163], [6.09, 4.924, 3.631], [2.599, 3.884, 10.021], [4.363, 9.633, 1.13], [3.225, 6.471, 10.197], [6.994, 3.693, 0.759], [7.121, 8.817, 1.475], [10.452, 4.16, 8.846], [0.844, 8.906, 3.762], [9.464, 1.951, 2.108], [9.628, 5.822, 7.315], [6.267, 0.933, 10.294], [8.615, 4.441, 2.772], [2.284, 8.604, 8.683], [0.34, 6.179, 3.814], [5.356, 9.479, 6.923], [10.443, 9.661, 8.451], [4.57, 1.663, 7.394], [10.166, 8.08, 1.752], [6.401, 6.433, 0.495], [8.941, 9.928, 3.442], [6.591, 10.138, 4.412], [6.951, 1.505, 6.953], [9.066, 5.659, 10.629], [0.393, 1.298, 4.733], [4.578, 7.463, 5.715], [6.802, 6.198, 7.322], [5.422, 2.018, 4.847], [4.319, 10.207, 9.208], [0.461, 0.026, 2.146], [2.303, 1.694, 8.569], [3.901, 9.495, 4.133], [2.549, 2.115, 5.866], [8.89, 10.292, 6.348], [2.826, 10.365, 6.786], [0.687, 3.885, 5.757], [6.592, 1.907, 2.396], [0.272, 7.223, 9.482], [3.066, 5.806, 7.394], [3.136, 5.709, 4.171], [5.065, 7.333, 2.585], [1.737, 3.316, 3.552], [3.787, 1.799, 0.303], [4.675, 7.603, 8.382], [7.542, 4.248, 8.896], [9.546, 7.906, 5.252], [9.02, 1.914, 10.128], [1.344, 5.36, 1.613], [1.65, 7.616, 5.68]], "Si": [[0.885, 9.055, 1.929], [0.379, 7.581, 4.618], [2.981, 1.306, 7.179], [8.949, 9.504, 7.839], [1.311, 2.639, 4.937], [0.801, 8.705, 9.317], [7.646, 5.364, 3.708], [2.416, 2.302, 10.103], [6.323, 4.793, 7.92], [6.572, 7.356, 1.783], [3.892, 6.176, 8.729], [5.666, 2.313, 6.37]]}}, "structure_relaxed_by_dft": {"cubic_cell_side_angstrom": 10.639, "positions_angstrom": {"Al": [[8.556, 1.436, 6.223], [1.637, 5.035, 3.325], [6.658, 1.18, 3.949], [9.851, 0.858, 3.475], [10.27, 4.222, 7.009], [5.889, 7.67, 7.012], [3.923, 8.786, 2.562], [4.709, 0.313, 0.074], [3.755, 9.216, 7.911], [7.983, 2.952, 2.021], [8.195, 9.242, 4.914], [3.076, 6.533, 5.795], [7.408, 5.131, 10.588], [8.77, 9.188, 1.836], [5.339, 9.085, 5.125], [8.423, 6.785, 6.354], [9.039, 3.12, 8.932], [7.929, 0.539, 10.229], [10.326, 1.093, 0.794], [4.583, 5.578, 3.115], [2.738, 5.089, 0.593], [9.981, 5.872, 9.103]], "Mg": [[3.101, 8.51, 10.612], [10.068, 6.029, 1.746], [5.978, 0.262, 8.246], [2.158, 9.66, 5.065], [5.211, 3.01, 1.263]], "O": [[5.869, 3.86, 6.703], [2.366, 8.265, 1.954], [9.273, 2.704, 7.197], [7.877, 10.346, 8.7], [8.399, 8.027, 7.722], [8.341, 1.599, 4.504], [8.237, 5.477, 5.169], [7.696, 6.82, 2.861], [4.054, 4.65, 1.724], [9.082, 10.37, 0.593], [7.026, 8.03, 5.575], [5.105, 5.055, 8.95], [1.157, 9.324, 0.158], [1.093, 1.822, 0.18], [6.084, 4.927, 3.639], [2.594, 3.893, 10.01], [4.362, 9.651, 1.147], [3.231, 6.474, 10.197], [6.997, 3.689, 0.753], [7.109, 8.825, 1.472], [10.458, 4.158, 8.832], [0.849, 8.902, 3.761], [9.445, 1.948, 2.108], [9.628, 5.832, 7.314], [6.269, 0.936, 10.28], [8.605, 4.445, 2.764], [2.293, 8.599, 8.686], [0.339, 6.177, 3.808], [5.361, 9.474, 6.924], [10.445, 9.655, 8.435], [4.564, 1.655, 7.398], [10.159, 8.077, 1.748], [6.407, 6.433, 0.491], [8.94, 9.918, 3.443], [6.586, 10.122, 4.407], [6.951, 1.498, 6.948], [9.069, 5.652, 10.619], [0.371, 1.31, 4.741], [4.577, 7.456, 5.719], [6.803, 6.19, 7.32], [5.406, 1.999, 4.847], [4.322, 10.189, 9.217], [0.451, 0.03, 2.154], [2.292, 1.685, 8.574], [3.9, 9.485, 4.142], [2.538, 2.12, 5.873], [8.885, 10.289, 6.34], [2.827, 10.357, 6.788], [0.684, 3.903, 5.745], [6.576, 1.902, 2.392], [0.273, 7.224, 9.479], [3.067, 5.791, 7.392], [3.13, 5.707, 4.169], [5.056, 7.329, 2.58], [1.742, 3.311, 3.544], [3.794, 1.81, 0.29], [4.677, 7.593, 8.376], [7.55, 4.236, 8.888], [9.543, 7.904, 5.254], [9.035, 1.908, 10.119], [1.347, 5.36, 1.61], [1.651, 7.608, 5.684]], "Si": [[0.883, 9.056, 1.932], [0.379, 7.576, 4.621], [2.973, 1.304, 7.183], [8.944, 9.503, 7.832], [1.306, 2.644, 4.934], [0.806, 8.705, 9.314], [7.643, 5.37, 3.71], [2.413, 2.308, 10.101], [6.326, 4.784, 7.918], [6.562, 7.36, 1.78], [3.893, 6.166, 8.729], [5.659, 2.303, 6.37]]}}, "run_times": ["melt and quench on the learned potential PET-MAD-S 1.6 (with VASP's single points, to correct its pressure), 6 runs (99 to 101 atoms): 5,948 to 7,640 s each on 4 vCPUs (AMD EPYC).", "r²SCAN+rVV10 relaxation in VASP, 6 runs (99 to 101 atoms): 279 to 1,954 s each on 16 vCPUs (AMD EPYC, Intel Xeon).", "r²SCAN response to a field in VASP, 4 runs (99 to 101 atoms): 771 to 1,138 s each on 16 vCPUs (AMD EPYC, Intel Xeon).", "r²SCAN+rVV10 force constants in VASP, 4 runs (99 to 101 atoms): 491 to 721 s each on 16 vCPUs (AMD EPYC).", "r²SCAN+rVV10 elastic constants in VASP, 6 runs (99 to 101 atoms): 692 to 855 s each on 16 vCPUs (AMD EPYC, Intel Xeon).", "HSE06 levels in VASP, 4 runs (99 to 101 atoms): 109 to 119 s each on 16 vCPUs (AMD EPYC).", "r²SCAN optical spectrum in VASP, 4 runs (99 to 101 atoms): 371 to 500 s each on 16 vCPUs (AMD EPYC)."]}